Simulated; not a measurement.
{"formula": "FeAs2O6", "space_group": "C2/m", "property": "band gap", "method": {"name": "HSE06, without phonons or spin–orbit coupling", "program": "dft", "known_error": "In our tests on 44 magnetic insulators of 3d metals, HSE06 missed the measured gap, mostly an edge of absorption, by 0.7 eV on average, and was usually too wide."}, "notes": ["Whether the gap is direct is judged in the zone of the magnetic cell, which is twice as large as the crystal's primitive cell and folds its bands.", "The remaining notes are on the crystal's structure and ground state.", "r²SCAN+U can choose the wrong magnetic order, or give one to a crystal that really has none.", "With a U, an order of the d orbitals can distort a crystal far more than it really does."], "caution": "The crystal's structure or ground state is in some doubt; see the notes after the results.", "values": {"band_gap_eV": 2.48, "gap_type": "direct", "least_direct_gap_eV": 2.48, "sizes_of_the_largest_moments_within_atomic_spheres_μB": {"Fe": 3.56}}, "structure": {"cell": {"a": 4.809, "b": 8.278, "c": 4.603, "beta": 90.14}, "sites": [["Fe", "2a", 0, 0, 0], ["As", "4h", 0, 0.3331, 0.5], ["O", "4i", 0.3658, 0, 0.2795], ["O", "8j", 0.1831, 0.1822, 0.7195]], "relaxed_in": "r²SCAN+U (U = 2.5 eV on Fe)", "starting_structure": "a calculated one, made by putting other elements into a structure from the Materials Project or the Crystallography Open Database and relaxing it with the learned potential PET-OMat"}, "ground_state": {"method": "r²SCAN+U", "program": "dft", "energy_above_hull_meV_per_atom": 0, "band_gap_eV": 1.87, "magnetic_order": "antiferromagnetic"}, "notes_on_the_results": {"notes": ["The remaining notes are on the crystal's structure and ground state.", "The crystal's structure is within 0.1 Å of space group P-31m.", "The crystal's relaxation began in space group P-31m with 9 atoms in the primitive cell, and didn't keep that symmetry.", "Learned potentials relaxed some other structures of this formula and put them higher, and DFT didn't calculate them, so one may still be lower."]}, "run_times": {"this_property": ["HSE06 single point with band energies (18 atoms, 42 k-points, bands at 4 k-points, spin-polarised): 52 s on 16 vCPUs (Intel Xeon)."]}}